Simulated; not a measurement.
{"formula": "Ti6Ga2N", "space_group": "I4/mmm", "property": "plasma frequency and Fermi velocity", "method": {"name": "r²SCAN", "program": "The DFT code and BoltzTraP2 26.3.1", "known_error": "In our tests on 28 metals, its plasma frequencies missed the measured ones by 13% in the median and were mostly too high, most of all in the magnets Fe and FeSn, at 1.7 and 2.6 times the measured."}, "notes": ["BoltzTraP2 interpolated the bands from 510 irreducible k-points. The sums over the Fermi surface are at 300 K, without spin–orbit coupling. The plasma frequency is Drude's, unscreened. All electrons are taken to have one mean free path λ, which isn't calculated. Correlations that make electrons heavier are left out.", "These are the figures of the magnetic order that is given, and can change much with that order."], "caution": "The crystal's structure or ground state is in some doubt; see the notes after the results.", "structure": {"cell": {"a": 5.896, "c": 7.666}, "sites": [["Ti", "4e", 0, 0, 0.2703], ["Ti", "8h", 0.2486, 0.2486, 0], ["Ga", "4d", 0, 0.5, 0.25], ["N", "2a", 0, 0, 0]], "relaxed_in": "r²SCAN", "starting_structure": "a calculated one from the Alexandria database"}, "values": {"plasma_frequency_eV": 1.78, "rms_fermi_velocity_1e5_m_per_s": 1.74, "resistivity_times_mean_free_path_1e-16_ohm_m2": 29.2, "lowest_plasma_frequency_eV": 1.41, "highest_plasma_frequency_eV": 1.94, "resistivity_times_mean_free_path_along_best_axis_1e-16_ohm_m2": 25.4, "resistivity_times_mean_free_path_along_worst_axis_1e-16_ohm_m2": 41.4}, "ground_state": {"method": "r²SCAN", "program": "dft", "energy_above_hull_meV_per_atom": 62, "magnetic_order": "antiferromagnetic"}, "notes_on_the_results": {"notes": ["The plasma frequency is 1.94 eV in the ab plane and 1.41 along c, with a root mean square of 1.78. On their own k-mesh, these sums have 0.59 states per eV and atom at the Fermi level.", "The resistivity times λ is 25.4 × 10⁻¹⁶ Ω m² in the ab plane and 41.4 along c, with a harmonic mean of 29.2.", "The remaining notes are on the crystal's structure and ground state.", "Only some starts reach its moments, and DFT often gives such a metal moments that the real one lacks, so this one's may not be real."]}, "run_times": {"this_property": ["r²SCAN single point with band energies, 7 runs (18 atoms, 360 k-points, spin-polarised): from 16 s (bands at 90 k-points) to 62 s (bands at 510 k-points) on 16 vCPUs (AMD EPYC), summing to 5.0 min.", "BoltzTraP2, band interpolation and Boltzmann transport, 4 runs (18 atoms, 22 bands): from 5 s (39 irreducible k-points) to 8 s (510 irreducible k-points) on 4 vCPUs (AMD EPYC), summing to 24 s.", "Together these used 82 vCPU-minutes."]}}